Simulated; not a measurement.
{"formula": "LiEuLuS3", "space_group": "C2/m", "property": "relaxed structure and formation energy", "method": {"name": "r²SCAN", "program": "dft", "known_error": "On compounds other than oxides and halides in our tests, it missed measured formation enthalpies by 0.06 eV per atom and volumes by 1.6% on average. Its competing phases and elements may have used any of our builds. Put on one zero, their energies agreed within 0.13 meV per atom in nine of ten, but about one magnetic run in fifty ended in another state."}, "notes": ["A learned potential took the relaxation's first steps, and DFT finished it. No distortion of lower symmetry was looked for, except any that an order of spins or orbitals brings, so the crystal may be unstable against one.", "The hull is built from a list of measured and predicted phases of these elements, in the same method. Most of those were relaxed by a learned potential and then loosely by DFT, which in a few left the potential's cell as it was.", "A label such as S1 counts that element's sites, in the structure's order.", "Our list of phases has no other structure of this formula, so none was compared.", "r²SCAN can make the volume of a compound of divalent Eu 5% too small.", "r²SCAN can choose the wrong magnetic order in a metal."], "caution": "Some of these results are doubtful; see the notes after them.", "values": {"formation_energy_eV_per_atom": -2.203, "energy_above_hull_meV_per_atom": 11, "cohesive_energy_eV_per_atom": 5.03, "band_gap_eV": 0.0, "states_at_fermi_level_per_eV_per_atom": 0.23, "unenhanced_sommerfeld_coefficient_mJ_per_K2_per_mol_of_atoms": 0.53, "density_g_per_cm3": 5.63, "volume_Å3_per_atom": 21.13, "magnetic_order": "antiferromagnetic", "kind_of_order_is_decided_in_this_method": false, "net_moment_μB_per_formula_unit": 0.0, "dimensions_of_bonding": 3, "is_polar": false, "nearest_neighbours_Å": {"Li–S": 2.46, "Lu–S": 2.66, "Eu–S": 2.91}, "neighbours": {"Li": "5 S at 2.46 to 2.79 Å [distorted LiS₅ trigonal bipyramid]", "Eu": "7 S at 2.91 to 3.06 Å", "Lu": "6 S at 2.66 to 2.69 Å [LuS₆ octahedron, angles 86 to 94°]", "S1": "2 Li at 2.46 Å (180° apart) and 4 Eu at 2.91 Å", "S2": "4 Li at 2.52 Å and 2 Lu at 2.67 Å", "S3": "3 Lu (1 at 2.68 and 2 at 2.69 Å), 1 Li at 2.76 Å and 2 Eu at 3.01 Å", "S4": "2 Lu at 2.66 Å, 1 Li at 2.79 Å and 3 Eu (2 at 3.00 and 1 at 3.06 Å)"}, "shortest_distances_of_other_pairs_Å": {"Li–Li": 3.22, "Li–Lu": 3.62, "Li–Eu": 3.78, "Eu–Eu": 3.87, "Lu–Lu": 3.87}, "lowest_mixture_of_other_formulas": [{"formula": "LiLuS2", "space_group": "R-3m", "share_of_atoms": 0.667, "formation_energy_eV_per_atom": -2.093, "structure_is_by_analogy": true}, {"formula": "EuS", "space_group": "Fm-3m", "share_of_atoms": 0.333, "formation_energy_eV_per_atom": -2.456, "structure_is_from": "the Materials Project"}], "energy_above_that_mixture_meV_per_atom": 11}, "structure": {"cell": {"a": 16.602, "b": 3.868, "c": 8.144, "beta": 104.18}, "sites": [["Li", "4i", 0.0025, 0, 0.6991], ["Eu", "4i", 0.3648, 0, 0.934], ["Lu", "4i", 0.3342, 0, 0.4127], ["S", "2a", 0, 0, 0], ["S", "2d", 0, 0.5, 0.5], ["S", "4i", 0.1681, 0, 0.3582], ["S", "4i", 0.1749, 0, 0.8149]], "relaxed_in": "r²SCAN", "before_relaxation": {"source": "a calculated one from the Open Quantum Materials Database", "space_group": "C2/m", "cell": {"a": 16.575, "b": 3.859, "c": 8.132, "beta": 104.34}, "sites": [["Li", "4i", 0.0055, 0, 0.7015], ["Eu", "4i", 0.3665, 0, 0.935], ["Lu", "4i", 0.3343, 0, 0.4134], ["S", "2a", 0, 0, 0], ["S", "2d", 0, 0.5, 0.5], ["S", "4i", 0.1679, 0, 0.3564], ["S", "4i", 0.1749, 0, 0.8151]]}}, "notes_on_the_results": {"notes": ["The states at the Fermi level are averaged over about 0.1 eV. Its bands overlap so little that this average may be what gives it most of them, so they and the Sommerfeld coefficient are only rough.", "Through its 5 S, Li shares edges with 1 Li, 4 Eu and 4 Lu, and corners with 5 Li (Li–S–Li 100 to 180°), 1 Eu and 1 Lu. Through its 7 S, Eu shares faces with 2 Eu, edges with 4 Li, 3 Eu and 4 Lu, and corners with 1 Li, 2 Eu and 4 Lu. Through its 6 S, Lu shares edges with 4 Li, 4 Eu and 4 Lu, and corners with 1 Li, 4 Eu and 1 Lu (Lu–S–Lu 180°).", "The formation energy is relative to bcc Li, distorted bcc Eu (antiferromagnetic in r²SCAN), hcp Lu (ferromagnetic in r²SCAN, unlike the real metal; the moments lower that metal by about 25 meV per Lu atom) and orthorhombic S₈.", "The magnetic order is undecided, since the lowest states are too close to rank with confidence.", "It has no gap, as the valence and conduction bands overlap, by at least 0.03 eV. r²SCAN puts europium's filled 4f states too high, which often closes a gap. In that functional the crystal's electrons nearly fill whole bands, so the real one may well be a semiconductor."]}, "run_times": {"relaxation_and_ground_state": ["The learned potential PET-OMat, first guess at the structure, which DFT may not use (12 atoms): 7 s on 4 vCPUs (Intel Xeon).", "r²SCAN single point (12 atoms, 36 k-points, spin-polarised): 20 s on 4 vCPUs (Intel Xeon).", "r²SCAN single point, 14 runs (spin-polarised): from 12 s (12 atoms, 200 k-points, light settings) to 99 s (24 atoms, 196 k-points) on 16 vCPUs, summing to 6.6 min.", "r²SCAN relaxation (12 atoms, 160 k-points, spin-polarised, 6 steps): 29 s on 16 vCPUs (Intel Xeon).", "r²SCAN single point with band energies, 3 runs (24 atoms, 196 k-points, spin-polarised): from 60 s (bands at 11 k-points) to 67 s (bands at 131 k-points) on 16 vCPUs, summing to 3.2 min.", "Together these used 2.8 vCPU-hours."]}}